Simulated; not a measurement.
{"formula": "V2Rh9Al", "space_group": "P4/mmm", "property": "relaxed structure and formation energy", "method": {"name": "r²SCAN", "program": "dft", "known_error": "On alloys and other crystals with few anions or none in our tests, it missed measured formation enthalpies by 0.05 eV per atom and volumes by 1.5% on average. Its competing phases and elements may have used any of our builds. Put on one zero, their energies agreed within 0.13 meV per atom in nine of ten, but about one magnetic run in fifty ended in another state."}, "notes": ["A learned potential took the relaxation's first steps, and DFT finished it. No distortion of lower symmetry was looked for, except any that an order of spins or orbitals brings, so the crystal may be unstable against one.", "The hull is built from a list of measured and predicted phases of these elements, in the same method. Most of those were relaxed by a learned potential and then loosely by DFT, which in a few left the potential's cell as it was.", "In our tests the cohesive energies of 22 transition metals missed by 0.4 eV per atom on average, and a compound carries its elements' errors in proportion.", "The states at the Fermi level are averaged over about 0.1 eV.", "A label such as Rh1 counts that element's sites, in the structure's order.", "The formation energy is relative to bcc V, fcc Rh and fcc Al.", "Our list of phases has no other structure of this formula, so none was compared."], "values": {"formation_energy_eV_per_atom": -0.459, "energy_above_hull_meV_per_atom": 22, "cohesive_energy_eV_per_atom": 5.62, "band_gap_eV": 0.0, "states_at_fermi_level_per_eV_per_atom": 0.64, "unenhanced_sommerfeld_coefficient_mJ_per_K2_per_mol_of_atoms": 1.51, "density_g_per_cm3": 10.79, "volume_Å3_per_atom": 13.53, "magnetic_order": "none", "dimensions_of_bonding": 3, "is_polar": false, "nearest_neighbours_Å": {"V–Rh": 2.59, "Rh–Rh": 2.65, "Rh–Al": 2.67}, "neighbours": {"V": "12 Rh (4 at 2.59, 4 at 2.68 and 4 at 2.72 Å) [cuboctahedron]", "Rh1": "4 Al at 2.67 Å and 8 Rh at 2.72 Å [cuboctahedron]", "Rh2": "8 Rh (4 at 2.65 and 4 at 2.67 Å) and 4 V at 2.72 Å [cuboctahedron]", "Rh3": "8 Rh at 2.65 Å and 4 V at 2.68 Å [cuboctahedron]", "Rh4": "2 V at 2.59 Å, 8 Rh (2 at 2.65, 4 at 2.67 and 2 at 2.72 Å) and 2 Al at 2.72 Å [cuboctahedron]", "Al": "12 Rh (4 at 2.67 and 8 at 2.72 Å) [cuboctahedron]"}, "shortest_distances_of_other_pairs_Å": {"V–Al": 3.72, "V–V": 3.78, "Al–Al": 3.78}, "lowest_mixture_of_other_formulas": [{"formula": "VRh5", "space_group": "Cmmm", "share_of_atoms": 0.5, "formation_energy_eV_per_atom": -0.291, "structure_is_from": "OQMD"}, {"formula": "VRh3", "space_group": "P6_3/mmc", "share_of_atoms": 0.333, "formation_energy_eV_per_atom": -0.424, "structure_is_from": "the Materials Project"}, {"formula": "RhAl", "space_group": "Pm-3m", "share_of_atoms": 0.167, "formation_energy_eV_per_atom": -1.167, "structure_is_from": "the Materials Project"}], "energy_above_that_mixture_meV_per_atom": 22}, "structure": {"cell": {"a": 3.783, "c": 11.344}, "sites": [["V", "2g", 0, 0, 0.3281], ["Rh", "1c", 0.5, 0.5, 0], ["Rh", "2e", 0, 0.5, 0.5], ["Rh", "2h", 0.5, 0.5, 0.336], ["Rh", "4i", 0, 0.5, 0.1718], ["Al", "1a", 0, 0, 0]], "relaxed_in": "r²SCAN", "before_relaxation": {"source": "a calculated one from the Alexandria database", "space_group": "P4/mmm", "cell": {"a": 3.817, "c": 11.464}, "sites": [["V", "2g", 0, 0, 0.328], ["Rh", "1c", 0.5, 0.5, 0], ["Rh", "2e", 0, 0.5, 0.5], ["Rh", "2h", 0.5, 0.5, 0.3359], ["Rh", "4i", 0, 0.5, 0.1712], ["Al", "1a", 0, 0, 0]]}}, "notes_on_the_results": {"notes": ["The VRh₃ in the mixture lies 9 meV per atom below a measured form, which is in space group Pm-3m (COD 1523066).", "No lower state came from starting with parallel or opposed spins."]}, "run_times": {"relaxation_and_ground_state": ["The learned potential PET-OMat, first guess at the structure, which DFT may not use (12 atoms): 13 s on 4 vCPUs (AMD EPYC).", "r²SCAN single point, 9 runs (12 atoms): from 9 s (196 k-points, light settings) to 28 s (196 k-points, spin-polarised, light settings) on 4 vCPUs, summing to 2.3 min.", "r²SCAN single point, 4 runs (24 atoms, spin-polarised, light settings): from 10 s (100 k-points) to 17 s (128 k-points) on 16 vCPUs (AMD EPYC), summing to 52 s.", "r²SCAN relaxation, 2 runs (12 atoms): 11 s (256 k-points, 5 steps) and 12 s (486 k-points, 4 steps) on 16 vCPUs (AMD EPYC).", "r²SCAN single point with band energies (12 atoms, 288 k-points, bands at 126 k-points): 13 s on 16 vCPUs (AMD EPYC).", "Together these used 33 vCPU-minutes."]}}